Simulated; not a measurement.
{"property": "XPS core-level shifts at a defect", "host": "In₀.₅Ga₀.₅As, with In and Ga in alternate (001) planes (the real alloy is mostly random)", "formula": "InGaAs2", "space_group": "P-4m2", "defect": "As on a site of Ga", "symbol": "As_Ga(+2)", "charge": 2, "series": ["Core-level shifts of the host's atoms around native defects in In₀.₅Ga₀.₅As, with In and Ga in alternate (001) planes (the real alloy is mostly random)"], "method": "Every value is calculated by DFT, and not measured, in the plane-wave PAW program VASP 6.6.1. The cell has 216 sites, on a lattice from r²SCAN in our DFT code, with one mean-value k-point, a cutoff of 410 eV, a finer grid for the density than usual and the PAW files As_GW, Ga_GW and In. The Ga that gets a hole has Ga_d_GW instead, whose d shell is in the valence, both with the hole and without, but not in the relaxation or the table of atoms. The In that gets a hole has In_d instead, whose d shell is in the valence, both with the hole and without, but not in the relaxation or the table of atoms. The start is the lowest state of this charge in an earlier search of many sites, shapes and spins, in r²SCAN and HSE06. Its relaxation is in the meta-GGA r²SCAN, as a closed shell. That state's bonds, charges and core levels are used to choose at most three atoms, within 5.5 Å of the defect. On that structure, r²SCAN, the screened hybrid HSE06 and the GGA PBEsol give each one's binding energy as the difference of two total energies (ΔSCF), without and with a whole core hole. Its electron leaves the cell, the valence electrons relax, and the atoms and the other core electrons are held. The hole has no spin, and there is no spin–orbit coupling. Such an energy holds a constant of the PAW file, so only its shift is given, from a reference in the same supercell. Our own code aligns each cell with the perfect one by its far atoms' core levels, and takes out the potential of a charged defect's images, as Kumagai and Oba's point charges (Phys. Rev. B 89, 195205) in the crystal's calculated static permittivity. Bader charges are from critic2, with the smooth valence density summed in the whole density's basins, so they can differ from all-electron ones. The warm-ups start from neutral atoms' density, which in a charged cell draws a harmless warning from VASP's mixer (BRMIX).", "definitions": "A positive shift is to a higher binding energy. It's that between two peaks of one sample, with one Fermi level, in the limit of few defects. A defect that moves the Fermi level also moves all the peaks together, which isn't counted. A charged defect's own potential is counted, with no screening by free carriers or by a nearby defect of the other sign. The initial-state part is from the Kohn–Sham core level in the ground state, and the screening part is the rest, which is negative where the electrons screen the hole better than at the reference. The final state is the one that an SCF with a closed shell reached, and there are no satellites, widths or intensities. Few atoms lie beside a dilute defect, so a shift doesn't show that its peak could be seen. A small v is a vacancy.", "lab_check": "This method missed its lab check, whose mark was a mean miss of 25%. On 36 shifts of a host's atom with one or two known bonds changed, r²SCAN's mean miss was 0.63 eV, or 56% of the measured shifts' mean size (59% in HSE06 and 52% in PBEsol). Of the 34 that were measured at 0.3 eV or more, it gave 33 the right sign and 1 almost no shift, but it gave the smaller shift of Si–H in silicon the wrong sign. All are lines of O, C, Si, Ge or As, so no metal's line was checked, and none was measured at a lone defect in a bulk crystal. They are of the same bond at a surface, at an interface or in a film, where its strain, screening and charge differ. Our shift was too large in 13 of the 14 where our defect was charged (mostly O–H), and too small in 15 of the 22 where it was neutral. On 6 shifts between two forms of a guest, mostly in heavily doped or implanted samples, r²SCAN's mean miss was 2.55 eV (89%), with every sign right. Most of that miss is from two shifts in SiO₂ between forms of opposite charge, which it made about 2.5 times too large.", "known_error": "In our tests in r²SCAN, a cell about twice as large moved 35 shifts at 16 charged defects by a mean 0.02 eV (1.5% of their mean size) and at most 0.08, and 12 shifts at 6 neutral ones by a mean 0.04 eV (6%) and at most 0.15, at a deep defect in silicon. A cutoff of 600 eV with harder PAW files for the light elements moved 20 shifts by a mean 0.01 eV (0.7%). Like atoms' core levels in the perfect cells differ by up to 0.04 eV, and mostly by under 0.01, so a shift of under 0.1 eV means little. Searching 47 defects again, with three times the random moves, found a state that was over 0.1 eV lower at 5 of their 154 stable charges (3%), all in oxides.", "notes": ["With one k-point, atoms that should be alike beside a deep defect in silicon can differ in their places and shifts, and the most shifted of them is the one given. This host's narrow gap probably gives it the same error.", "This PAW file for As freezes the shallow 3d shell that holds the hole, which can put its shifts off, above all beside O or F. "], "lines": [{"line": "As 3d", "atom": "As1", "which": "part of the defect itself, on no site of As's own or sharing one", "neighbours_in_r²SCAN": "4 As at 2.49 Å", "Bader_charge_in_r²SCAN_e": 0.1, "against": "the line of As in the perfect crystal", "no_value": {"r²SCAN": "With the core hole, a level was partly filled."}}, {"line": "Ga 2p", "atom": "Ga9", "which": "of the Ga at and around the defect, the one with the largest initial-state shift, which is on or near a site of its own, 4.2 Å from the nearest part of the defect", "neighbours_in_r²SCAN": "4 As at 2.46 to 2.56 Å", "Bader_charge_in_r²SCAN_e": 0.68, "against": "the line of Ga in the perfect crystal", "note": "With the hole the lowest empty level lies only 0.15 eV in PBEsol above the highest filled one, at this k-point. So some charge may have fallen towards that hole, or another final state may lie close by, and this shift is less sure.", "shift_eV": {"r²SCAN": 0.47, "HSE06": 0.5, "PBEsol": 0.44}, "agreement_between_methods": "The three methods agree on the sign. They span 0.06 eV, or 13% of their mean size.", "parts_in_r²SCAN_eV": {"initial_state": 0.49, "screening": -0.02}, "alignment_and_images_included_in_r²SCAN_eV": 0.3, "reference_sites_in_r²SCAN": [{"neighbours": "4 As at 2.48 Å", "Bader_charge_e": 0.68}]}, {"line": "In 3d", "atom": "In12", "which": "of the In at and around the defect, the one with the largest initial-state shift, which is on or near a site of its own, 4.2 Å from the nearest part of the defect", "neighbours_in_r²SCAN": "4 As at 2.61 to 2.68 Å", "Bader_charge_in_r²SCAN_e": 0.7, "against": "the line of In in the perfect crystal", "note": "With the hole the lowest empty level lies only 0.16 eV in PBEsol above the highest filled one, at this k-point. So some charge may have fallen towards that hole, or another final state may lie close by, and this shift is less sure.", "shift_eV": {"r²SCAN": 0.47, "HSE06": 0.49, "PBEsol": 0.44}, "agreement_between_methods": "The three methods agree on the sign. They span 0.05 eV, or 11% of their mean size.", "parts_in_r²SCAN_eV": {"initial_state": 0.48, "screening": -0.01}, "alignment_and_images_included_in_r²SCAN_eV": 0.3, "reference_sites_in_r²SCAN": [{"neighbours": "4 As at 2.63 Å", "Bader_charge_e": 0.71}]}], "structure_in_r²SCAN": {"shape": "One As lies on a 4-fold site of Ga, with 4 As at 2.49 Å.", "largest_force_eV_per_Å": 0.03, "triplet_above_the_closed_shell_at_this_structure_and_k_point_eV": 0.48, "nearest_and_most_shifted_atoms": {"columns": "atom, x, y and z (Å from the defect's middle), Bader charge (e), and initial-state shift (eV; As 3d, Ga 2p and In 3d) from its own site in the perfect crystal, or for one of the defect's own atoms from its reference. The initial-state shifts of Ga and In are rough here, with the d shell frozen, which has moved them by up to 0.6 eV, or more than their size", "rows": ["As1 0.000 0.000 0.000 +0.10 +2.74", "As2 2.076 -0.004 -1.376 -0.45 +1.13", "As3 -2.076 -0.003 -1.376 -0.45 +1.13", "As4 0.000 -2.083 1.367 -0.45 +1.12", "As5 0.000 2.081 1.373 -0.46 +1.11", "Ga6 0.001 4.187 -0.070 +0.68 +0.51", "Ga7 -4.187 -0.004 0.066 +0.68 +0.50", "Ga8 4.188 -0.004 0.066 +0.68 +0.51", "Ga9 0.000 -4.194 -0.075 +0.68 +0.51", "In10 -2.131 -2.050 2.992 +0.70 +0.49", "In11 2.132 -2.050 2.992 +0.70 +0.49", "In12 2.133 2.054 2.994 +0.70 +0.49", "In13 -2.132 2.055 2.994 +0.70 +0.49", "In14 2.050 2.133 -2.997 +0.70 +0.49", "In15 -2.050 2.133 -2.997 +0.70 +0.49", "In16 -2.049 -2.135 -2.999 +0.70 +0.49"]}, "primitive_cell_Å": ["4.1530 0.0000 0.0000", "0.0000 4.1530 0.0000", "0.0000 0.0000 5.9224"], "supercell_matrix": [[3, -3, 0], [3, 3, 0], [0, 0, 3]], "nearest_image_Å": 17.6}, "run_times": ["r²SCAN relaxation in VASP, with core levels and a triplet's single point (216 atoms): 2,386 s on 16 vCPUs (AMD EPYC).", "r²SCAN relaxation of the perfect cell in VASP, with core levels (216 atoms): 1,506 s on 16 vCPUs (AMD EPYC).", "r²SCAN single point in VASP, and its Bader charges in critic2, 2 runs (216 atoms): 931 to 1,231 s each on 16 vCPUs (AMD EPYC, Intel Xeon).", "r²SCAN single points without a core hole and with each, in VASP, from a semilocal warm-up, 6 runs (216 atoms): 760 to 2,804 s each on 16 vCPUs (AMD EPYC).", "HSE06 single point without a core hole, in VASP, from a semilocal warm-up, 5 runs (216 atoms): 2,165 to 3,617 s each on 16 vCPUs (AMD EPYC).", "HSE06 single point with a core hole, in VASP, from a semilocal warm-up, 4 runs (216 atoms): 2,270 to 3,774 s each on 16 vCPUs (AMD EPYC).", "PBEsol single points without a core hole and with each, in VASP, from a semilocal warm-up, 4 runs (216 atoms): 565 to 712 s each on 16 vCPUs (AMD EPYC).", "PBEsol single point without a core hole, in VASP, from a semilocal warm-up (216 atoms): 262 s on 16 vCPUs (AMD EPYC)."]}